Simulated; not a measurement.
{"formula": "Sc6TaO12", "space_group": "R-3", "property": "a calculation that gave no result", "of": {"calculation": "magnetocrystalline anisotropy", "settings": {"functional": "r2SCAN", "self-consistent": false}}, "method": {"name": "magnetocrystalline anisotropy, for the crystal as relaxed in r²SCAN", "program": "dft"}, "notes": ["The remaining notes are on the crystal's structure and ground state.", "Without a U, r²SCAN can turn an insulating oxide or halide with moments into a metal.", "r²SCAN can give a metal moments that are too large, or that the real one lacks, and can choose the wrong order."], "caution": "The crystal's structure or ground state is in some doubt; see the notes after the results.", "structure": {"cell": {"a": 9.285, "c": 8.728}, "sites": [["Sc", "18f", 0.035, 0.2513, 0.642], ["Ta", "3a", 0, 0, 0], ["O", "18f", 0.0257, 0.1928, 0.8801], ["O", "18f", 0.0258, 0.2146, 0.394]], "relaxed_in": "r²SCAN", "starting_structure": "a calculated one from the Alexandria database"}, "ground_state": {"method": "r²SCAN", "program": "dft", "energy_above_hull_meV_per_atom": 67, "magnetic_order": "ferromagnetic", "kind_of_order_is_decided_in_this_method": false}, "notes_on_the_results": {"notes": ["The anisotropy is not settled, since in r²SCAN the moments shrink to 0.08 μB or less, from 0.09 in the ground state.", "The remaining notes are on the crystal's structure and ground state.", "The magnetic order is undecided, since the lowest states are too close to rank with confidence.", "The ground state's Fermi level lies about 0.2 eV below a gap of about 4.5 eV, with 1 hole between them for every 19 atoms."]}, "run_times": {"this_calculation": ["r²SCAN single point with force-theorem magnetic anisotropy (19 atoms, 160 k-points, spin-polarised): 39 s on 16 vCPUs (AMD EPYC)."]}}